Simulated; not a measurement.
{"formula": "Mg2TiO4", "space_group": "C2", "property": "band gap", "method": {"name": "HSE06, without phonons or spin–orbit coupling, but for the values that name the coupling", "program": "dft"}, "notes": ["Coordinates of k are in the reciprocal axes of the conventional cell."], "values": {"band_gap_eV": 5.08, "gap_type": "direct", "valence_top_at": "Γ", "conduction_bottom_at": "Γ", "least_direct_gap_eV": 5.08, "band_gap_with_spin_orbit_eV": 5.07}, "structure": {"cell": {"a": 16.804, "b": 11.95, "c": 5.976, "beta": 90.09}, "sites": [["Mg", "2a", 0, 0, 0], ["Mg", "2b", 0, 0.4987, 0.5], ["Mg", "4c", 0.0624, 0.7483, 0.7468], ["Mg", "4c", 0.063, 0.2484, 0.7439], ["Mg", "4c", 0.125, 0.3739, 0.2531], ["Mg", "4c", 0.1249, 0.8751, 0.2491], ["Mg", "4c", 0.1867, 0.001, 0.7594], ["Mg", "4c", 0.1877, 0.5002, 0.7539], ["Mg", "4c", 0.2488, 0.2496, 0.5021], ["Ti", "2a", 0, 0.4921, 0], ["Ti", "2b", 0, 0.9926, 0.5], ["Ti", "4c", 0.1248, 0.1254, 0.2479], ["Ti", "4c", 0.1252, 0.6236, 0.265], ["Ti", "4c", 0.2478, 0.7565, 0.9972], ["O", "4c", 0.001, 0.3876, 0.2378], ["O", "4c", 0.0009, 0.8879, 0.2636], ["O", "4c", 0.008, 0.116, 0.26], ["O", "4c", 0.0085, 0.6161, 0.2397], ["O", "4c", 0.1166, 0.5043, 0.0174], ["O", "4c", 0.1181, 0.0049, 0.4853], ["O", "4c", 0.1214, 0.0062, 0.0301], ["O", "4c", 0.1238, 0.5058, 0.4747], ["O", "4c", 0.1273, 0.7428, 0.4713], ["O", "4c", 0.1277, 0.2435, 0.472], ["O", "4c", 0.1322, 0.2432, 0.0167], ["O", "4c", 0.1326, 0.7452, 0.014], ["O", "4c", 0.2413, 0.6324, 0.2358], ["O", "4c", 0.2421, 0.1333, 0.2429], ["O", "4c", 0.2491, 0.3616, 0.2376], ["O", "4c", 0.2489, 0.8607, 0.2356]], "relaxed_in": "r²SCAN", "starting_structure": "a calculated one from the Alexandria database"}, "ground_state": {"method": "r²SCAN", "program": "dft", "energy_above_hull_meV_per_atom": 10, "band_gap_eV": 3.81, "magnetic_order": "none"}, "notes_on_the_results": {"notes": ["The valence bands are as high at a point near k = (0.5, 0, −0.2), to within 0.01 eV.", "The gap with spin–orbit coupling is HSE06's, less the 0.01 eV that the coupling takes from the gap in r²SCAN on this structure."], "on_the_method": {"known_error": "In our tests on 35 oxides of early transition metals to which it gave over 4 eV, HSE06's gap was always wider than the measured one, mostly an edge of absorption, by 1.0 eV on average."}}, "run_times": {"this_property": ["HSE06 single point with band energies (56 atoms, 12 k-points, bands at 4 k-points): 75 s on 32 vCPUs (Intel Xeon).", "r²SCAN+SOC single point with band energies (56 atoms, 16 k-points, with a search for the band edges over many further k-points): 8.0 min on 16 vCPUs (Intel Xeon).", "Together these used 2.8 vCPU-hours.", "Of these, the runs added for a study of the band edges with spin–orbit coupling (methods run: r²SCAN+SOC) used 2.1 vCPU-hours.", "A calculation may also rest on runs that weren't added for it."]}}